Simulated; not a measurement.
{"formula": "K3SmTm2S6", "space_group": "C2/m", "property": "relaxed structure and formation energy", "method": {"name": "r²SCAN+rVV10", "program": "our DFT code"}, "notes": ["A learned potential took the relaxation's first steps, and DFT finished it. No distortion of lower symmetry was looked for, except any that an order of spins or orbitals brings, so the crystal may be unstable against one.", "The hull is built from a list of measured and predicted phases of these elements, in the same method. Most of those were relaxed by a learned potential and then loosely by DFT, which in a few left the potential's cell as it was.", "A label such as K1 counts that element's sites, in the structure's order.", "The formation energy is relative to bcc K, rhombohedral Sm, hcp Tm (taken without spin, though weak 5d moments would lower that metal by about 25 meV per atom in r²SCAN with 4f frozen) and orthorhombic S₈.", "Our list of phases has no other structure of this formula, so none was compared.", "Sm and Tm are calculated as trivalent, with their 4f electrons held in the core, so those moments and levels are left out. Their PAW files are pslibrary's, regenerated with an added f projector that was set by agreement with VASP.", "Holding 4f in the core leaves false steps in formation energy from one lanthanide to the next. The energy above the hull mostly cancels these steps. A frozen 4f shell overstates the lanthanides' contraction. In our r²SCAN tests against measured cells, insulators' volumes were typically 2% too large with Pr or Nd and 1 to 2% too small with Dy to Tm, against 0.5% too large with Y, La or Lu. Sm's empty 4f level may really lie below the conduction band, and narrow the gap. Tm's empty 4f level may really lie below the conduction band, and narrow the gap.", "The gap in r²SCAN+rVV10 is usually too narrow, unless a real 4f level lies inside it."], "structure": {"cell": {"a": 6.945, "b": 12.028, "c": 7.627, "beta": 107.69}, "sites": [["K", "2a", 0, 0, 0], ["K", "4g", 0, 0.3349, 0], ["Sm", "2d", 0, 0.5, 0.5], ["Tm", "4h", 0, 0.1669, 0.5], ["S", "4i", 0.2256, 0, 0.7033], ["S", "8j", 0.2391, 0.3289, 0.7038]], "relaxed_in": "r²SCAN+rVV10", "before_relaxation": {"source": "a calculated one from the Alexandria database", "space_group": "C2/m", "cell": {"a": 7.01, "b": 12.142, "c": 7.732, "beta": 107.61}, "sites": [["K", "2a", 0, 0, 0], ["K", "4g", 0, 0.3344, 0], ["Sm", "2d", 0, 0.5, 0.5], ["Tm", "4h", 0, 0.1668, 0.5], ["S", "4i", 0.2252, 0, 0.7011], ["S", "8j", 0.238, 0.3291, 0.7012]]}}, "values": {"formation_energy_eV_per_atom": -2.194, "energy_above_hull_meV_per_atom": 4, "band_gap_eV": 2.63, "gap_is_direct": false, "least_direct_gap_eV": 3.03, "density_g_per_cm3": 4.37, "volume_Å3_per_atom": 25.29, "magnetic_order_without_4f_moments": "none", "dimensions_of_bonding": 3, "is_polar": false, "nearest_neighbours_Å": {"Tm–S": 2.72, "Sm–S": 2.8, "K–S": 3.12}, "neighbours": {"K1": "6 S (2 at 3.12 and 4 at 3.18 Å) [KS₆ octahedron, angles 78 to 102°]", "K2": "6 S (2 at 3.13, 2 at 3.17 and 2 at 3.19 Å) [KS₆ octahedron, angles 78 to 103°]", "Sm": "6 S at 2.80 Å [SmS₆ octahedron, angles 85 to 95°]", "Tm": "6 S at 2.72 Å [TmS₆ octahedron, angles 85 to 93°]", "S1": "2 Tm at 2.72 Å, 1 Sm at 2.80 Å and 3 K (1 at 3.12 and 2 at 3.17 Å)", "S2": "2 Tm at 2.72 Å, 1 Sm at 2.80 Å and 3 K (1 at 3.13, 1 at 3.18 and 1 at 3.19 Å)"}, "shortest_distances_of_other_pairs_Å": {"K–K": 3.97}, "lowest_mixture_of_other_formulas": [{"formula": "KTmS2", "space_group": "R-3m", "share_of_atoms": 0.667, "formation_energy_eV_per_atom": -2.209}, {"formula": "KSmS2", "space_group": "R-3m", "share_of_atoms": 0.333, "formation_energy_eV_per_atom": -2.176, "structure_is_from": "the Materials Project"}], "energy_above_that_mixture_meV_per_atom": 4}, "notes_on_the_results": {"notes": ["Through its 6 S, Sm shares edges with 6 Tm. Through its 6 S, Tm shares edges with 3 Sm and 3 Tm. That count leaves out K.", "No moments survive from a start with parallel spins.", "The band gap is indirect, from Γ to the zone-boundary point k = (0, 1, 0). The least direct gap lies at a point near k = (0, 0.89, 0). Here k is in the reciprocal axes of the conventional cell."], "on_the_method": {"known_error": "On compounds with a large volume per atom in our tests, it missed measured formation enthalpies by 0.06 eV per atom and volumes by 1.7% on average. Its competing phases and elements may have used any of our builds. Put on one zero, their energies agreed within 0.13 meV per atom in nine of ten, but about one magnetic run in fifty ended in another state."}}, "run_times": {"relaxation_and_ground_state": ["The learned potential PET-OMat, first guess at the structure, which DFT may not use (12 atoms): 11 s on 4 vCPUs (AMD EPYC).", "Our DFT code, r²SCAN+rVV10 single point (12 atoms, 40 k-points, spin-polarised): 24 s on 4 vCPUs (Intel Xeon).", "Our DFT code, r²SCAN+rVV10 single point (12 atoms, 135 k-points): 14 s on 16 vCPUs (Intel Xeon).", "Our DFT code, r²SCAN+rVV10 relaxation (12 atoms, 40 k-points, 5 steps): 10 s on 16 vCPUs (Intel Xeon).", "Our DFT code, r²SCAN+rVV10 single point with band energies (12 atoms, 32 k-points, bands at 77 k-points): 9 s on 16 vCPUs (Intel Xeon).", "Our DFT code, r²SCAN+rVV10 single point with band energies, 2 runs (12 atoms, 32 k-points): 16 s (bands at 10 k-points) and 18 s (bands at 18 k-points) on 4 vCPUs (Intel Xeon).", "Together these used 13 vCPU-minutes."]}}